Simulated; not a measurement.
{"formula": "Li2CeCoF8", "space_group": "Cmmm", "property": "magnetic ordering temperature, exchange couplings and magnons", "method": {"name": "r²SCAN+U (U = 1 eV on Ce and 2.3 eV on Co) fit to collinear orders' energies, with a classical Monte Carlo", "program": "The DFT code and UppASD 6.0.2", "known_error": "On oxides and fluorides with a U it was mostly too low, and came within a quarter of the measured ordering temperature for 7 of 9 in our first test but only 1 of 11 in a second, where it gave 0.1 to 2 times the measured one, and it was far too high for a ferromagnetic iodide."}, "notes": ["These values belong to the calculated collinear order, which may well not be the real one, and another order would have others.", "The couplings are from the energies of collinear orders, with the relaxed crystal held. 10 runs were made, in cells of up to 24 atoms. The k-meshes have 72 to 100 points.", "The model leaves out anisotropy, which can hold a collinear order against a small gain.", "The Curie–Weiss temperature is much rougher than an ordering temperature, and can have the wrong sign where couplings compete.", "A coupling's neighbours are the number of such pairs that an atom of its first site has, on average.", "With the same couplings, quantum spins S would have mean-field and Curie–Weiss temperatures (S + 1)/S times as large as these classical ones.", "With a U the couplings and magnons may still be too strong. Classical spins order too low, which can hide that in the temperature.", "The remaining notes are on the crystal's structure and ground state.", "In our tests on five chlorides and bromides, the gap in r²SCAN with a U was up to 1.5 eV too narrow. We have tested no fluoride, whose gap may be several eV too narrow.", "r²SCAN+U can choose the wrong magnetic order, or give one to a crystal that really has none."], "caution": "Some of these results are doubtful; see the notes after them.", "structure": {"cell": {"a": 6.438, "b": 6.724, "c": 6.855}, "sites": [["Li", "4k", 0, 0, 0.311], ["Ce", "2b", 0.5, 0, 0], ["Co", "2c", 0.5, 0, 0.5], ["F", "4i", 0, 0.1875, 0], ["F", "4j", 0, 0.2086, 0.5], ["F", "8o", 0.2945, 0, 0.259]], "relaxed_in": "r²SCAN+U (U = 1 eV on Ce and 2.3 eV on Co)", "starting_structure": "a calculated one from the Alexandria database"}, "values": {"curie_temperature_K": null, "mean_field_temperature_K": null, "curie_weiss_temperature_K": -0.013, "model_keeps_the_order": false, "magnon_bandwidth_meV": null, "mean_spins_with_what_they_induce_μB": {"Co": 3.0}, "chief_couplings": [{"pair": "Co–Co", "distance_Å": 4.65, "neighbours": 4, "J_meV": 0.0}, {"pair": "Co–Co", "distance_Å": 6.44, "neighbours": 2, "J_meV": -0.07}, {"pair": "Co–Co", "distance_Å": 6.85, "neighbours": 2, "J_meV": 0.07}, {"pair": "Co–Co", "distance_Å": 8.29, "neighbours": 8, "J_meV": 0.0}, {"pair": "Co–Co", "distance_Å": 9.4, "neighbours": 4, "J_meV": 0.0}]}, "ground_state": {"method": "r²SCAN+U", "program": "dft", "energy_above_hull_meV_per_atom": 81, "magnetic_order": "ferromagnetic", "kind_of_order_is_decided_in_this_method": false}, "notes_on_the_results": {"notes": ["They are fitted to E = −Σ J e·e over pairs of unit vectors, so a positive J favours parallel spins. There are 5 couplings, out to 9.4 Å, which take in those of longer bonds. The fit has no separate term for 2 bonds within that reach, the shortest at 6.72 Å, so their couplings are either missing or taken in by others. They have as many terms as there are energies, so nothing tests the fit. One of the orders lies 0.14 meV per spin below the calculated order.", "All of one atom's couplings add up to: Co 0.00 meV.", "Cooled in UppASD, the model ends in a spiral or canted state, 0.14 meV per spin below this order. In that state the Co–Co pairs at 6.44 Å that are parallel in this order have a mean cosine of −1.00, and the Co–Co pairs at 8.29 Å that are parallel in this order have a mean cosine of 0.00.", "In a classical Monte Carlo (UppASD) the cooled state orders at 0.44 K, against 1.0 K in mean field. Since that state isn't the collinear order that was calculated, neither of its temperatures is given as a value. In one direction its order has next to no stiffness, since its layers or chains are hardly coupled or since couplings cancel, and a lone layer or chain of such spins never quite orders. So the Monte Carlo's figure is only an estimate: the temperature at which the order spreads across the finite sample that was simulated, or across one of its layers. Whether and where the real crystal orders would depend on its anisotropy and on quantum fluctuations, which are left out.", "The remaining notes are on the crystal's structure and ground state.", "The magnetic order is undecided, since the lowest states are too close to rank with confidence."]}, "run_times": {"this_property": ["r²SCAN+U single point, 10 runs (24 atoms, spin-polarised): from 17 s (72 k-points) to 52 s (80 k-points) on 16 vCPUs (Intel Xeon), summing to 5.3 min.", "UppASD, classical Heisenberg Monte Carlo temperature scan with the model's ground state (1 spin and 10 couplings per cell, supercells of some thousands of spins): 75 s on 16 vCPUs (AMD EPYC).", "Together these used 1.8 vCPU-hours."]}}